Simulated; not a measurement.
{"fragment": "CH3C(CH)(CH3)N", "formula": "C4H7N", "face": "hexagonal MoSi₂(10-11)", "about": "Part of a network of reactions for the thermal atomic layer deposition of MoSi2 on itself. The slab was cut from the crystal at rev-vdW-DF2's lattice (a = 4.612, c = 6.600 Å), and is 6.8 Å thick, with its lowest 45% of atoms held and Si outermost. In rev-vdW-DF2 it had the lowest surface energy, by only 0.7%, of 24 endings of 6 low-index faces that aren't polar, each in its smallest cell, at chemical potentials midway between those of the film's equilibria with its two neighbouring solids. In rev-vdW-DF2's tests of this slab with Cl, CO and an adatom, a finer k-mesh than the energies' moved an energy of adsorption by up to 0.02 eV (1.5%), a wider cell (where the site was the same) by 0.02 eV (1.3%), and more held layers by 0.03 eV (2.0%), where the percentages are of those energies' mean size. The solid MoSi2 of a cycle's reactions is the usual form, against which this one's static energy is +0.028 eV an atom in rev-vdW-DF2. The film is taken to be this form of the crystal, though it may grow in another, or be amorphous.", "method": "Plane-wave PAW DFT. rev-vdW-DF2 made the structures and vibrations, from starts that learned potentials proposed, and r²SCAN+rVV10, optB88-vdW and RPBE are single points on those structures. optB88-vdW is close kin to rev-vdW-DF2, so their agreement shows little, and RPBE has no dispersion, so it binds large fragments too weakly. A star marks what is adsorbed. Each fragment is alone in its cell on a clean face, where a film that grows is crowded and rough. Energies are electronic, with no zero-point energy unless they say so. The slab is Mo18Si42, with its lowest 27 atoms held, in a cell of 1.07 nm² by 22.5 Å, with a dipole correction. Its k-mesh is 2×2 shifted for structures and 3×3 for energies, which are extrapolated from a Gaussian smearing of 0.2 eV. Each energy had a search for lower electronic states. rev-vdW-DF2's also tested for a magnet, and the other methods have spin only where it found one. Free molecules and solids were relaxed in rev-vdW-DF2 too, in cells and meshes of their own, and each method has one cutoff for them and the slab. Atoms count as bonded within 1.22 times the sum of their covalent radii plus 0.1 Å, and hollows of different stacking aren't told apart. Wavenumbers are with the slab held still, so by the reduced mass the stretch of a bond to one of its atoms is too low, by up to about half where that atom is much the lighter.", "search": "The learned potential PET-MAD relaxed 112 starts, which were made by docking it at random sites. It then tried 96 changes to the lowest. Another learned potential relaxed 144 more starts. DFT relaxed 2 of the proposed structures.", "known_errors": ["Against 9 binding energies of H, O and small molecules on Ru, Rh and Ir, derived from measurements, the mean absolute error was 0.33 eV (29% of the mean size) in rev-vdW-DF2, 0.49 (43%) in r²SCAN+rVV10, 0.33 (29%) in optB88-vdW and 0.29 (25%) in RPBE. In rev-vdW-DF2, all of them were too strong. RPBE's error is mostly that of NH₃ and two alkanes, which it binds too weakly or not at all. In rev-vdW-DF2, 7 differences between them of over 0.2 eV (0.61 on average) were 25% off, and 100% had the right sign. So rev-vdW-DF2 missed our pass mark (0.2 eV and 25%, with differences under 50% off and 85% right in sign). Trends between faces are barely tested. No measured case had a halogen, a precursor or a large ligand, or was on Mo or a compound.", "A random 75 early fragments were searched again, about three times as hard and from another seed. In rev-vdW-DF2 that found a state over 0.1 eV lower (3% of a mean formation energy) in 6 of them, by at most 0.8 eV. The larger ones among them had had about 50 to 65 starts on PET-MAD, where later ones have 112."], "first_starts_that_became_something_else_on_PET-MAD": {"cyclo[C(CH3)2CHN]*": 29, "CH3C(CH3)NCH*": 3, "CH3CHC(CH3)N*": 2, "CH3C(CH)NCH3*": 2, "others": 2}, "formation_energy_eV": {"reaction": "4 CH4(g) + NH3(g) → CH3C(CH)(CH3)N* + 6 H2(g)", "rev-vdW-DF2": 2.5, "r²SCAN+rVV10": 2.84, "optB88-vdW": 2.46, "RPBE": 4.52, "range": "2.06 eV, 67% of their mean size (0.38 eV without RPBE)", "signs": "agree"}, "in_rev-vdW-DF2": {"bonded": "C to 2 Si; N to 1 Mo and 2 Si", "bonds_to_the_slab_Å": {"C1–Si(s)": [1.91, 1.95], "N12–Si(s)": [1.79, 1.81], "N12–Mo(s)": [2.3]}, "own_bonds_Å": {"C1–C3": 1.51, "C3–C4": 1.54, "C3–C8": 1.53, "C3–N12": 1.49}, "bader_charge_e": -2.61, "bader_charges_e": {"C1": -1.24, "C3": 0.34, "C4": 0.01, "C8": 0.01, "N12": -1.78}, "work_function_eV": {"clean": 5.07, "with_it": 4.49}, "d_band_centre_of_the_bonded_atoms_when_clean_eV": -0.28, "largest_move_of_a_slab_atom_Å": 0.25, "wavenumbers_cm-1": "114 181 203 237 258 274 289 414 438 523 583 624 694 841 854 912 924 947 984 1085 1146 1167 1212 1344 1364 1417 1423 1437 1443 2924 2934 2949 2996 3004 3011 3017", "poses_and_their_eV_above_it_on_the_structures_mesh": [["C to 2 Si; N to 1 Mo and 2 Si", 0.0], ["C to 2 Si; N to 1 Mo and 2 Si", 0.46]], "structure_Å": "C1 0.00 0.00 1.00; H2 -0.75 -0.18 1.80; C3 1.24 0.73 1.47; C4 2.08 -0.10 2.45; H5 2.98 0.46 2.76; H6 2.42 -1.05 1.99; H7 1.49 -0.34 3.34; C8 0.88 2.07 2.12; H9 0.31 2.71 1.43; H10 0.28 1.89 3.02; H11 1.79 2.61 2.42; N12 2.02 0.94 0.22; Si(s) -0.88 0.71 -0.54; Si(s) 0.19 -1.69 0.06; Mo(s) 1.40 2.05 -1.70; Si(s) 2.38 -0.32 -1.04; Si(s) 3.50 1.94 0.05"}, "run_times": ["a search for a fragment's poses with the learned potential PET-MAD (72 atoms): 730 s on 16 vCPUs (Intel Xeon).", "relaxations with a learned potential, and not DFT (72 atoms): 25 s on one shared H100.", "rev-vdW-DF2 relaxation of a slab, 3 runs (60 to 72 atoms): 35 to 75 s each on 16 vCPUs (AMD EPYC, Intel Xeon).", "rev-vdW-DF2 single point on a slab, with a search for lower electronic states, 3 runs (60 to 72 atoms): 17 to 478 s each on 16 vCPUs (AMD EPYC, Intel Xeon).", "r²SCAN+rVV10 single point on a slab, with a search for lower electronic states, 2 runs (60 to 72 atoms): 61 to 125 s each on 16 vCPUs (AMD EPYC).", "optB88-vdW single point on a slab, with a search for lower electronic states, 2 runs (60 to 72 atoms): 30 to 101 s each on 16 vCPUs (AMD EPYC, Intel Xeon).", "RPBE single point on a slab, with a search for lower electronic states, 2 runs (60 to 72 atoms): 17 to 34 s each on 16 vCPUs (AMD EPYC, Intel Xeon).", "rev-vdW-DF2 force constants of an adsorbate by finite differences in the DFT code, 2 runs (72 atoms): 294 to 317 s each on 16 vCPUs (AMD EPYC)."]}